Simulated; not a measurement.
{"formula": "Na7O2I3", "space_group": "I4/mmm", "property": "spin–orbit splittings at the band edges", "method": {"name": "r²SCAN with spin–orbit coupling", "program": "dft", "known_error": "In our tests on 11 semiconductors with no atom heavier than tellurium, r²SCAN's split-off energies were typically 5% under the measured ones (in Carrier and Wei, arXiv:cond-mat/0403409), while its gaps are usually too narrow, and its spin splittings have had only one test against measurement (Sakano et al., arXiv:1205.3005)."}, "notes": ["The bands, and so the gap, were made self-consistent with spin–orbit coupling, with no atom moved.", "The crystal has an inversion, which with time reversal keeps every level twofold, so no band's spins are split.", "The remaining notes are on the crystal's structure and ground state.", "The gap in r²SCAN is typically 20 to 30% too narrow, by our tests."], "caution": "Some of these results are doubtful; see the notes after them.", "structure": {"cell": {"a": 4.653, "c": 25.28}, "sites": [["Na", "2a", 0, 0, 0], ["Na", "4e", 0, 0, 0.1817], ["Na", "8g", 0, 0.5, 0.0929], ["O", "4e", 0, 0, 0.0921], ["I", "2b", 0, 0, 0.5], ["I", "4e", 0, 0, 0.3115]], "relaxed_in": "r²SCAN", "starting_structure": "a calculated one, made by putting other elements into a structure from the Materials Project or the Crystallography Open Database and relaxing it with the learned potential PET-OMat"}, "values": {"r²SCAN_gap_without_the_coupling_eV": 2.91, "r²SCAN_gap_with_the_coupling_eV": 2.88, "valence_top_at": "Γ", "conduction_bottom_at": "Γ", "valence_spin_splitting_meV": 0, "valence_spin_splitting_coefficient_α_eV_Å": 0, "conduction_spin_splitting_meV": 0, "conduction_spin_splitting_coefficient_α_eV_Å": 0}, "ground_state": {"method": "r²SCAN", "program": "dft", "energy_above_hull_meV_per_atom": 0, "magnetic_order": "none"}, "notes_on_the_results": {"notes": ["Without the coupling, the valence edge at Γ has three levels within 92 meV. With it, the second pair of levels there lies 37 meV lower than the first, and the third 152 meV lower. The closest fit to one threefold level has a split-off energy of 102 meV. That doesn't count as a value, since without the coupling another level lies only 45 meV beyond them, and may be among those pairs.", "Without the coupling, the conduction edge isn't a threefold level that lies clear of the other bands, so it gets no split-off energy."]}, "run_times": {"this_property": ["r²SCAN+SOC single point with band energies (12 atoms, 49 k-points, with a search for the band edges over many further k-points): 46 s on 16 vCPUs (Intel Xeon)."]}}